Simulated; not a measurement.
{"formula": "Sc2Ag3Sn3", "space_group": "Pmmm", "property": "Bader charges", "method": {"name": "r²SCAN, with Bader's analysis of the density", "program": "our DFT code", "known_error": "In our tests on over 100 crystals, our DFT code's and VASP's mean charges of an element differed by 0.01 e in the median, and by about 0.3 e at most, in perchlorates, where our DFT code's match a calculation with all the electrons."}, "notes": ["Sites are numbered by element in the order of the structure's list, and are given only where an element's atoms differ by 0.05 e or more.", "A Bader charge is not an oxidation state: in a salt it's usually smaller, and in an alloy it also counts how the atoms share the space.", "Our own script averages the atoms' charges, and gives any maximum of the density on a bond between two like atoms of a non-metal or metalloid to those atoms.", "Electrons between the atoms, as in an electride, count as an atom's unless the density has a maximum there.", "The values leave out spin–orbit coupling.", "The remaining notes are on the crystal's structure and ground state.", "r²SCAN puts grey tin, the reference for Sn, about 0.1 eV per atom too far below white tin, the metal (against the real difference in Mehl et al., arXiv:2010.07168). So a metal's formation energy can be about 0.1 eV too high for each Sn atom, as our fit to measured intermetallics also finds, with a wide scatter. That changes its energy above the hull only where elemental Sn is a competing phase."], "values": {"mean_charges_e": {"Sc": 1.47, "Ag": -0.43, "Sn": -0.55}, "charges_of_unlike_sites_e": {"Sn1": -0.55, "Sn2": -0.6, "Sn3": -0.48}, "mean_basin_volumes_Å3": {"Sc": 12.2, "Ag": 21.1, "Sn": 25.9}}, "structure": {"cell": {"a": 4.356, "b": 4.563, "c": 8.323}, "sites": [["Sc", "2q", 0, 0, 0.2528], ["Ag", "1e", 0, 0.5, 0], ["Ag", "2t", 0.5, 0.5, 0.2362], ["Sn", "1b", 0.5, 0, 0], ["Sn", "1d", 0.5, 0, 0.5], ["Sn", "1g", 0, 0.5, 0.5]], "relaxed_in": "r²SCAN", "starting_structure": "a calculated one from the Alexandria database"}, "ground_state": {"method": "r²SCAN", "program": "our DFT code", "energy_above_hull_meV_per_atom": 57, "magnetic_order": "none"}, "run_times": {"this_property": ["Our DFT code, r²SCAN single point with Bader charges (8 atoms, 540 k-points): 25 s on 4 vCPUs (AMD EPYC)."]}}